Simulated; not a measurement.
{"series": "Defects on Te's site in ZnTe, at a charge of +1, as scatterers of heat", "what_changes": "the guest", "about": "These values are gathered from the members' own records, and the series may have further members that aren't given here. A pair of members is compared in the methods that have both. The methods disagree on it if two put it in opposite orders, each by more than any stated margin, and it's otherwise too close to tell if one is within that margin. Signs are counted likewise. A percentage is null where the mean size is within the margin. Agreement between methods doesn't show that they're right.", "quantities": [{"quantity": "the thermal resistivity that 1e20 defects per cm³ add at 300 K, in m K/kW", "methods_and_checks": ["Each value is from VASP's force constants in that method, our T-matrix for one defect, and phono3py's Boltzmann equation, with our own sum over the three lowest branches. HSE06 and PBEsol take part of their force constants from r²SCAN, so the three aren't independent. Scattering by free carriers is left out, and for dopants that give them the measured added resistivity is typically four times r²SCAN's. For other impurities r²SCAN's is typically off by a factor of 1.6, either way. Both missed our pass mark of 1.5. Defects nearly always lower the conductivity, so the tally of signs says little here."], "members": [{"member": "H", "note": "In r²SCAN the guest has moved 1.1 Å off the site of the Te that it replaces, so it isn't a plain substitution, and is more like an interstitial beside a vacancy.", "r²SCAN": 80.9, "HSE06": 83.9, "PBEsol": 91.2}, {"member": "F", "note": "In r²SCAN the guest has moved 0.9 Å off the site of the Te that it replaces, so it isn't a plain substitution.", "r²SCAN": 88.4, "HSE06": 87.6, "PBEsol": 94.4}], "agreement": {"all methods": {"on_each_member's_sign": {"agree": 2, "disagree": 0}, "on_each_pair's_order": {"agree": 1, "disagree": 0}}, "HSE06 against r²SCAN": {"on_each_member's_sign": {"agree": 2, "disagree": 0}, "on_each_pair's_order": {"agree": 1, "disagree": 0}, "mean_difference": 1.1, "mean_absolute_difference_as_percent_of_the_mean_size": 2.2, "mean_absolute_difference_in_changes_between_members_as_percent_of_their_mean_size": 50.7}, "PBEsol against r²SCAN": {"on_each_member's_sign": {"agree": 2, "disagree": 0}, "on_each_pair's_order": {"agree": 1, "disagree": 0}, "mean_difference": 8.15, "mean_absolute_difference_as_percent_of_the_mean_size": 9.6, "mean_absolute_difference_in_changes_between_members_as_percent_of_their_mean_size": 57.3}}}, {"quantity": "the fall in the conductivity, as a mean over directions, at 300 K with 1e20 defects per cm³, in per cent", "methods_and_checks": ["Each value is from VASP's force constants in that method, our T-matrix for one defect, and phono3py's Boltzmann equation, with our own sum over the three lowest branches. HSE06 and PBEsol take part of their force constants from r²SCAN, so the three aren't independent. Scattering by free carriers is left out, and for dopants that give them the measured added resistivity is typically four times r²SCAN's. For other impurities r²SCAN's is typically off by a factor of 1.6, either way. Both missed our pass mark of 1.5. Defects nearly always lower the conductivity, so the tally of signs says little here."], "members": [{"member": "H", "note": "In r²SCAN the guest has moved 1.1 Å off the site of the Te that it replaces, so it isn't a plain substitution, and is more like an interstitial beside a vacancy.", "r²SCAN": 59.6, "HSE06": 59.5, "PBEsol": 66.3}, {"member": "F", "note": "In r²SCAN the guest has moved 0.9 Å off the site of the Te that it replaces, so it isn't a plain substitution.", "r²SCAN": 61.7, "HSE06": 60.5, "PBEsol": 67.1}], "agreement": {"margin": 1.0, "all methods": {"on_each_member's_sign": {"agree": 2, "disagree": 0}, "on_each_pair's_order": {"agree": 0, "disagree": 0, "too_close_to_tell": 1}}, "HSE06 against r²SCAN": {"on_each_member's_sign": {"agree": 2, "disagree": 0}, "on_each_pair's_order": {"agree": 0, "disagree": 0, "too_close_to_tell": 1}, "mean_difference": -0.65, "mean_absolute_difference_as_percent_of_the_mean_size": 1.1, "mean_absolute_difference_in_changes_between_members_as_percent_of_their_mean_size": 52.4}, "PBEsol against r²SCAN": {"on_each_member's_sign": {"agree": 2, "disagree": 0}, "on_each_pair's_order": {"agree": 0, "disagree": 0, "too_close_to_tell": 1}, "mean_difference": 6.05, "mean_absolute_difference_as_percent_of_the_mean_size": 10.0, "mean_absolute_difference_in_changes_between_members_as_percent_of_their_mean_size": 61.9}}}, {"quantity": "the guest's mean stiffness against being moved alone, as a change in per cent from that of the atom that it replaces", "methods_and_checks": ["Each value is from VASP's force constants in that method, our T-matrix for one defect, and phono3py's Boltzmann equation, with our own sum over the three lowest branches. HSE06 and PBEsol take part of their force constants from r²SCAN, so the three aren't independent. Scattering by free carriers is left out, and for dopants that give them the measured added resistivity is typically four times r²SCAN's. For other impurities r²SCAN's is typically off by a factor of 1.6, either way. Both missed our pass mark of 1.5."], "members": [{"member": "H", "note": "In r²SCAN the guest has moved 1.1 Å off the site of the Te that it replaces, so it isn't a plain substitution, and is more like an interstitial beside a vacancy.", "r²SCAN": -65.0, "HSE06": -66.0, "PBEsol": -65.0}, {"member": "F", "note": "In r²SCAN the guest has moved 0.9 Å off the site of the Te that it replaces, so it isn't a plain substitution.", "r²SCAN": -48.0, "HSE06": -48.0, "PBEsol": -50.0}], "agreement": {"margin": 2.0, "all methods": {"on_each_member's_sign": {"agree": 2, "disagree": 0}, "on_each_pair's_order": {"agree": 1, "disagree": 0}}, "HSE06 against r²SCAN": {"on_each_member's_sign": {"agree": 2, "disagree": 0}, "on_each_pair's_order": {"agree": 1, "disagree": 0}, "mean_difference": -0.5, "mean_absolute_difference_as_percent_of_the_mean_size": 0.9, "mean_absolute_difference_in_changes_between_members_as_percent_of_their_mean_size": 5.9}, "PBEsol against r²SCAN": {"on_each_member's_sign": {"agree": 2, "disagree": 0}, "on_each_pair's_order": {"agree": 1, "disagree": 0}, "mean_difference": -1.0, "mean_absolute_difference_as_percent_of_the_mean_size": 1.8, "mean_absolute_difference_in_changes_between_members_as_percent_of_their_mean_size": 11.8}}}]}